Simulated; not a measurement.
{"formula": "YNi2P2", "space_group": "P4/nmm", "property": "relaxed structure and formation energy", "method": {"name": "r²SCAN", "program": "dft", "known_error": "On compounds other than oxides and halides in our tests, it missed measured formation enthalpies by 0.06 eV per atom and volumes by 1.6% on average. Its competing phases and elements may have used any of our builds. Put on one zero, their energies agreed within 0.13 meV per atom in nine of ten, but about one magnetic run in fifty ended in another state."}, "notes": ["A learned potential took the relaxation's first steps, and DFT finished it. No distortion of lower symmetry was looked for, except any that an order of spins or orbitals brings, so the crystal may be unstable against one.", "The hull is built from a list of measured and predicted phases of these elements, in the same method. Most of those were relaxed by a learned potential and then loosely by DFT, which in a few left the potential's cell as it was.", "In our tests the cohesive energies of 22 transition metals missed by 0.4 eV per atom on average, and a compound carries its elements' errors in proportion.", "The states at the Fermi level are averaged over about 0.1 eV.", "A label such as Ni1 counts that element's sites, in the structure's order.", "The formation energy is relative to hcp Y (ferromagnetic in r²SCAN, unlike the real metal; the moments lower that metal by about 40 meV per Y atom), ferromagnetic fcc Ni and black P (measured enthalpies usually start from red P or else from white P, which lies higher)."], "structure": {"origin_choice": 2, "cell": {"a": 3.969, "c": 9.002}, "sites": [["Y", "2c", 0.25, 0.25, 0.2519], ["Ni", "2a", 0.75, 0.25, 0], ["Ni", "2c", 0.25, 0.25, 0.6166], ["P", "2b", 0.75, 0.25, 0.5], ["P", "2c", 0.25, 0.25, 0.8694]], "relaxed_in": "r²SCAN", "before_relaxation": {"source": "a calculated one from the Alexandria database", "space_group": "P4/nmm", "origin_choice": 2, "cell": {"a": 3.984, "c": 9.089}, "sites": [["Y", "2c", 0.25, 0.25, 0.2523], ["Ni", "2a", 0.75, 0.25, 0], ["Ni", "2c", 0.25, 0.25, 0.6183], ["P", "2b", 0.75, 0.25, 0.5], ["P", "2c", 0.25, 0.25, 0.8691]]}}, "values": {"formation_energy_eV_per_atom": -1.058, "energy_above_hull_meV_per_atom": 30, "cohesive_energy_eV_per_atom": 5.1, "band_gap_eV": 0.0, "states_at_fermi_level_per_eV_per_atom": 0.3, "unenhanced_sommerfeld_coefficient_mJ_per_K2_per_mol_of_atoms": 0.71, "density_g_per_cm3": 6.28, "volume_Å3_per_atom": 14.18, "magnetic_order": "none", "dimensions_of_bonding": 3, "is_polar": false, "nearest_neighbours_Å": {"Ni–P": 2.24, "Y–P": 2.99}, "neighbours": {"Y": "8 P (4 at 2.99 and 4 at 3.01 Å) and 8 Ni (4 at 3.01 and 4 at 3.05 Å) [1 more P at 3.44 Å]", "Ni1": "4 P at 2.31 Å, 4 Ni at 2.81 Å and 4 Y at 3.01 Å [NiP₄ tetrahedron, angles 105 to 119°]", "Ni2": "5 P (4 at 2.24 and 1 at 2.28 Å) and 4 Y at 3.05 Å [distorted NiP₅ square pyramid]", "P1": "4 Ni at 2.24 Å and 4 Y at 2.99 Å", "P2": "5 Ni (1 at 2.28 and 4 at 2.31 Å) and 4 Y at 3.01 Å"}, "shortest_distances_of_other_pairs_Å": {"Y–Y": 3.97}, "lowest_mixture_of_other_formulas": [{"formula": "Y2Ni3P4", "space_group": "P-4m2", "share_of_atoms": 0.568, "formation_energy_eV_per_atom": -1.129, "structure_is_by_analogy": true}, {"formula": "Y6Ni20P13", "space_group": "P-6", "share_of_atoms": 0.41, "formation_energy_eV_per_atom": -0.968, "structure_is_from": "the Materials Project"}, {"formula": "YP", "space_group": "Fm-3m", "share_of_atoms": 0.021, "formation_energy_eV_per_atom": -1.872, "structure_is_from": "the Materials Project"}], "energy_above_that_mixture_meV_per_atom": 21}, "notes_on_the_results": {"notes": ["Through its 8 P, Y shares faces with 4 Y and 5 Ni, edges with 4 Y and 4 Ni, and corners with 4 Y and 12 Ni. Through its 4 P, Ni1 shares edges with 4 Y and 4 Ni, and corners with 8 Y and 8 Ni (Ni–P–Ni 119 to 121°). Through its 5 P, Ni2 shares faces with 5 Y, edges with 4 Ni, and corners with 4 Y and 8 Ni (Ni–P–Ni 121 to 124°).", "The crystal lies 30 meV per atom above another structure of this formula, a measured one (COD 1538586) in space group I4/mmm. That structure has a formation energy of −1.088 eV per atom and 13.9 Å³ per atom, and is listed with 5 atoms in its primitive cell. On its own mesh of k-points, that structure's gap is zero in r²SCAN.", "No lower state came from starting with parallel or opposed spins."]}, "run_times": {"relaxation_and_ground_state": ["The learned potential PET-OMat, first guess at the structure, which DFT may not use (10 atoms): 12 s on 4 vCPUs (AMD EPYC).", "r²SCAN single point, 7 runs (10 atoms): from 8 s (256 k-points, light settings) to 21 s (256 k-points, spin-polarised, light settings) on 4 vCPUs, summing to 95 s.", "r²SCAN single point, 3 runs (20 atoms, 128 k-points, spin-polarised, light settings): 10 to 14 s each on 16 vCPUs (AMD EPYC), summing to 36 s.", "r²SCAN relaxation (10 atoms, 256 k-points, 5 steps): 43 s on 4 vCPUs (Intel Xeon).", "r²SCAN relaxation (10 atoms, 648 k-points, 5 steps): 11 s on 16 vCPUs (AMD EPYC).", "r²SCAN single point with band energies (10 atoms, 294 k-points, bands at 160 k-points): 7 s on 16 vCPUs (AMD EPYC).", "Together these used 24 vCPU-minutes."]}}